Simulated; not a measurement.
{"formula": "C12H14N4O2", "space_group": "P2_1/c", "property": "Bader charges", "method": {"name": "r²SCAN+rVV10, with Bader's analysis of the density", "program": "our DFT code", "known_error": "In our tests on over 100 crystals, our DFT code's and VASP's mean charges of an element differed by 0.01 e in the median, and by about 0.3 e at most, in perchlorates, where our DFT code's match a calculation with all the electrons."}, "notes": ["Sites are numbered by element in the order of the structure's list, and are given only where an element's atoms differ by 0.05 e or more.", "A Bader charge is not an oxidation state: in a salt it's usually smaller, and in an alloy it also counts how the atoms share the space.", "Our own script averages the atoms' charges, and gives any maximum of the density on a bond between two like atoms of a non-metal or metalloid to those atoms.", "The remaining notes are on the crystal's structure and ground state.", "In a crystal of molecules, the gap in r²SCAN+rVV10 was typically 35 to 45% narrower than by G₀W₀ in our tests."], "structure": {"cell": {"a": 8.253, "b": 8.163, "c": 9.316, "beta": 119.95}, "sites": [["C", "4e", 0.0234, 0.2208, 0.1645], ["C", "4e", 0.0894, 0.0398, 0.5303], ["C", "4e", 0.1491, 0.6478, 0.4806], ["C", "4e", 0.2945, 0.5885, 0.4422], ["C", "4e", 0.3133, 0.2234, 0.6514], ["C", "4e", 0.37, 0.0983, 0.5883], ["H", "4e", 0.018, 0.705, 0.7616], ["H", "4e", 0.1082, 0.1185, 0.2414], ["H", "4e", 0.2694, 0.458, 0.4118], ["H", "4e", 0.2897, 0.6531, 0.3377], ["H", "4e", 0.4314, 0.5996, 0.5528], ["H", "4e", 0.3813, 0.1665, 0.2186], ["H", "4e", 0.5042, 0.0852, 0.5957], ["O", "4e", 0.1628, 0.6301, 0.6158], ["N", "4e", 0.1352, 0.1852, 0.6149], ["N", "4e", 0.2308, 0.5155, 0.0134]], "relaxed_in": "r²SCAN+rVV10", "starting_structure": "a measured one from the Crystallography Open Database"}, "values": {"mean_charges_e": {"C": 0.52, "H": 0.09, "O": -1.22, "N": -1.28}, "charges_of_unlike_sites_e": {"C1": 0.32, "C2": 1.04, "C3": 1.07, "C4": -0.07, "C5": 0.35, "C6": 0.45, "H1": 0.12, "H2": 0.11, "H3": 0.05, "H4": 0.07, "H5": 0.06, "H6": 0.12, "H7": 0.1, "N1": -1.32, "N2": -1.23}, "mean_basin_volumes_Å3": {"C": 8.7, "H": 5.9, "O": 17.1, "N": 12.9}}, "ground_state": {"method": "r²SCAN+rVV10", "program": "our DFT code", "energy_above_hull_meV_per_atom": 209, "magnetic_order": "none"}, "notes_on_the_results": {"notes": ["The remaining notes are on the crystal's structure and ground state.", "Its volume ends 9% smaller and its cell's b ends 6% shorter than in the measured structure from which it began. The calculation leaves out thermal and zero-point expansion."]}, "run_times": {"this_property": ["Our DFT code, r²SCAN+rVV10 single point with Bader charges (64 atoms, 72 k-points): 32 s on 16 vCPUs (AMD EPYC)."]}}